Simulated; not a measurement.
{"formula": "MnTeCl6", "space_group": "C2/m", "property": "electric field gradients and quadrupole couplings", "method": {"name": "r²SCAN+U+rVV10 (U = 1.7 eV on Mn)", "program": "dft", "known_error": "In our tests on 74 crystals, none a known magnet or with a U, 83 quadrupole couplings lay typically 10% from the measured ones, but small ones can be far off, and in four salts with nearly degenerate d orbitals Fe's Mössbauer splittings were mostly 1.6 to 3 times too large."}, "notes": ["The gradients are for atoms at rest. Vzz is the tensor's principal value of largest size. A coupling is the size of eQVzz/h, for the isotope's tabulated quadrupole moment Q (Stone, IAEA, INDC(NDS)-0833, 2021). A site's number counts its element's sites in the structure's order.", "Spin–orbit coupling is left out, which can move the gradients at and beside Te. In our tests it moved some heavy elements' by next to nothing, and Bi's in Bi₂Se₃ by over half.", "The gradients are those of the magnetic state, whose order, uneven filling of the orbitals or slight distortion can give a site a gradient or an asymmetry that the structure's symmetry forbids. Where it makes a site's atoms differ, the largest is given. An NQR line leaves out the hyperfine field of that order, which would split it.", "The remaining notes are on the crystal's structure and ground state.", "In our tests on five chlorides and bromides, the gap in r²SCAN with a U was up to 1.5 eV too narrow.", "With spin–orbit coupling a gap in r²SCAN+U+rVV10 is usually too narrow, so it needn't be nearer the real one than the gap without.", "r²SCAN+U+rVV10 can choose the wrong magnetic order, or give one to a crystal that really has none."], "structure": {"cell": {"a": 6.245, "b": 10.799, "c": 6.527, "beta": 85.46}, "sites": [["Mn", "2a", 0, 0, 0], ["Te", "2c", 0, 0, 0.5], ["Cl", "4i", 0.3173, 0, 0.2258], ["Cl", "8j", 0.1583, 0.1582, 0.7389]], "relaxed_in": "r²SCAN+U+rVV10 (U = 1.7 eV on Mn)", "starting_structure": "a calculated one from the Alexandria database"}, "values": {"sites": {"Mn": {"Vzz_1e21_V_per_m2": -1.04, "asymmetry": 0.13, "isotope": "55Mn", "quadrupole_coupling_size_MHz": 8.33, "highest_NQR_line_MHz": 2.49}, "Te": {"Vzz_1e21_V_per_m2": 1.32, "asymmetry": 0.1}, "Cl1": {"Vzz_1e21_V_per_m2": 15.4, "asymmetry": 0.7, "Vzz_axis": "towards a neighbouring Te", "isotope": "35Cl", "quadrupole_coupling_size_MHz": 30.4, "highest_NQR_line_MHz": 16.4}, "Cl2": {"Vzz_1e21_V_per_m2": 15.3, "asymmetry": 0.7, "Vzz_axis": "towards a neighbouring Te", "isotope": "35Cl", "quadrupole_coupling_size_MHz": 30.3, "highest_NQR_line_MHz": 16.4}}}, "ground_state": {"method": "r²SCAN+U+rVV10", "program": "dft", "energy_above_hull_meV_per_atom": 87, "magnetic_order": "antiferromagnetic"}, "notes_on_the_results": {"notes": ["By Löwdin's projections, Cl1's p orbital along the axis of Vzz holds 1.61 electrons, and the two across it 1.91 each on average; Cl2's p orbital along the axis of Vzz holds 1.61 electrons, and the two across it 1.91 each on average. These counts move charge from anions to cations, so they compare only between sites with like neighbours, and to about 0.03 electron. In our tests such counts followed large changes of a gradient, but not always those of about 10%."]}, "run_times": {"this_property": ["r²SCAN+U+rVV10 single point with electric field gradients (16 atoms, 96 k-points, spin-polarised): 16 s on 16 vCPUs (AMD EPYC).", "r²SCAN+U+rVV10 single point (16 atoms, 96 k-points, spin-polarised): 50 s on 16 vCPUs (Intel Xeon).", "Together these used 18 vCPU-minutes."]}}